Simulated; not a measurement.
{"material": "amorphous SiO₂/largely crystalline HfO₂ with an oxide layer of 50% Ba and 50% Li", "family": "dipole layers between amorphous silica and largely crystalline hafnia", "design": {"dopant": "Li", "codopant": "Ba", "share": 50}, "added_cations_1e14_per_cm2": {"Ba": 3.63, "Li": 3.63}, "method": "Learned potentials made this structure. NEP89 quenched the two films, and PET-MAD relaxed them, and then, with every mass set to 25 u, melted the middle of the stack at 5000 K, held it at 3200 K for 4.5 ps, cooled it to 1400 K in 9 ps and then to 100 K, and relaxed it. r²SCAN at 500 eV (PAW, Γ point, dipole correction) then relaxed it for up to 12 steps, towards 0.12 eV/Å. Atoms tagged 0 stayed where the potentials put them, and those tagged 2 moved as one body. The undoped stacks' and crystalline oxides' values were calculated beforehand in the DFT code, with the same PAW files. A threshold shift is the vacuum step of a blank, which is the same stack with a layer of HfO₂, less this stack's.", "check_against_measurements": "This method missed its check: for six elements, differences between mean shifts were 0.32 V off, where 0.25 was allowed and predicting no change gives 0.44. That supports a large change's direction, and not its size. The other quantities are unchecked. No measured shift was compared for Ba. No measured shift was compared for Li.", "limits": "There is no silicon channel, gate metal or fixed charge, and the layer was put at the interface by hand. The potentials have no explicit long-range electrostatics. PET-MAD's energies favour large dipoles more than r²SCAN's do, so it probably exaggerates differences between layers. The slab's free faces can set its gap. The melt's height is fixed by an assumed volume for each oxide, which the added thickness mostly repeats.", "note": "This is one small glass. Its step scatters from glass to glass by 0.6 to 1.2 V, depending on the layer, so only the mean of many is a prediction. A state's shares are as the DFT code divides it among the atoms, and another division would give other shares.", "zero_of_the_shifts": "The blank only adds HfO₂ to HfO₂, which should shift nothing, yet its vacuum step lies 0.26 ± 0.05 V from that of the stack with no layer, for an unknown cause. So the zero of these shifts is unsure by about that much, and those from the blank were mostly more negative than the measured ones.", "threshold_shift_of_all_cells_V": {"mean": -1.158, "standard_error": 0.077, "cells": 126, "mean_from_the_stack_with_no_layer": -0.893}, "r2SCAN": {"vacuum_step_hafnia_less_silica_eV": 0.039, "slab_gap_eV": 3.739, "highest_filled_state_shares": {"O": 0.94, "Si": 0.0, "Hf": 0.05, "Ba": 0.01, "Li": 0.0}, "lowest_empty_state_shares": {"O": 0.45, "Si": 0.0, "Hf": 0.55, "Ba": 0.0, "Li": 0.0}, "threshold_shift_V": -1.714, "largest_force_left_eV_per_angstrom": 0.068, "dopants": {"Ba": {"effective_coordination_number": 6.33, "oxygen_bond_angstrom": 2.756, "share_of_its_oxygens_on_Si": 0.46, "share_of_its_oxygens_on_Hf": 0.71}, "Li": {"effective_coordination_number": 3.0, "oxygen_bond_angstrom": 1.97, "share_of_its_oxygens_on_Si": 0.57, "share_of_its_oxygens_on_Hf": 0.5}}, "Si_O_Si_bridges": 44, "oxygens_on_one_Si": 8, "O_O_bonds": 0}, "structure_from_the_learned_potentials": {"cell_angstrom": [10.5, 10.5, 29.0], "elements": "O O O Si O O O Si Si Si O O O O Si O O O O O O O O O O Si Si O O O Si Si O Si O O Si O O O Si Si Si O Si O O Si O O O O O O O O Si O Si O O Si Si O Si O Si Si O Si O O O Hf O O Hf O O Hf O O O Hf O O Hf Hf Hf O O Hf Hf O O O Hf Hf O O O O O O O Hf O Hf Hf Hf O O O O O O O Hf O O Hf O O Hf O Hf O O O Hf Hf O Hf O O O O O O O O Hf Hf O Ba Ba Ba Li O Li O O O Ba Li O Li O", "tags": "10011101101011011000001010011010111000100000101001110010001011000011011122122111111212222111221121222212211112121222111122112111111121211222212111111111111111", "positions_angstrom": [[7.411, 0.113, 12.28], [8.244, 7.063, 5.465], [1.873, 1.411, 7.284], [1.831, 3.604, 11.875], [3.649, 7.01, 12.703], [2.695, 6.232, 10.323], [1.326, 9.439, 7.553], [7.797, 6.238, 11.431], [9.923, 2.682, 9.947], [7.905, 9.722, 8.76], [7.286, 2.897, 12.34], [9.821, 8.393, 6.743], [9.038, 5.667, 12.196], [2.037, 2.69, 13.133], [4.308, 3.884, 6.673], [0.556, 10.336, 11.85], [5.495, 3.643, 10.571], [9.495, 9.501, 9.09], [7.973, 9.884, 5.549], [5.726, 4.216, 5.95], [7.394, 2.097, 5.817], [3.8, 10.243, 7.778], [9.137, 1.67, 13.471], [7.485, 3.846, 7.866], [7.515, 5.946, 9.755], [7.238, 3.66, 6.253], [0.405, 1.994, 7.033], [0.642, 2.994, 10.93], [6.433, 5.514, 12.024], [1.698, 5.361, 8.02], [4.159, 8.556, 13.054], [2.68, 9.256, 8.401], [3.023, 3.736, 10.764], [1.746, 9.394, 11.522], [8.905, 1.665, 10.708], [7.784, 0.582, 7.879], [1.443, 4.853, 6.489], [3.001, 4.612, 5.979], [5.155, 3.78, 13.506], [8.394, 4.509, 5.475], [8.338, 4.94, 8.724], [3.43, 1.327, 7.674], [1.965, 6.646, 8.959], [0.536, 7.417, 9.016], [6.876, 9.255, 11.544], [4.382, 4.26, 8.277], [9.257, 4.137, 9.738], [0.031, 8.687, 8.146], [7.431, 8.528, 7.722], [2.376, 9.529, 9.985], [3.027, 9.602, 12.562], [5.424, 8.868, 12.06], [0.649, 3.451, 6.396], [0.347, 5.81, 5.686], [6.888, 9.676, 9.981], [4.195, 2.248, 6.586], [9.213, 5.822, 6.001], [9.158, 5.789, 7.628], [5.982, 3.918, 12.172], [9.852, 1.128, 6.153], [1.561, 8.268, 14.836], [9.555, 0.68, 14.735], [8.248, 0.815, 6.325], [3.086, 7.684, 8.34], [8.273, 8.459, 6.306], [10.147, 2.132, 8.429], [2.321, 6.537, 11.884], [4.136, 3.357, 9.704], [3.798, 1.894, 9.146], [8.192, 1.532, 12.147], [1.301, 7.794, 11.812], [7.759, 7.877, 11.679], [9.122, 1.061, 21.26], [5.198, 9.898, 21.96], [3.325, 0.082, 15.811], [3.924, 2.755, 23.158], [5.398, 6.218, 21.648], [7.15, 6.928, 20.597], [10.1, 6.763, 16.792], [1.121, 4.434, 18.989], [8.283, 4.798, 15.253], [2.003, 8.379, 17.788], [0.646, 0.562, 14.772], [2.818, 7.781, 22.904], [4.001, 0.264, 18.494], [1.03, 4.431, 21.465], [5.292, 2.685, 21.618], [7.752, 1.018, 22.796], [0.36, 6.427, 21.448], [5.488, 2.586, 19.469], [4.657, 7.938, 17.698], [9.667, 1.952, 18.035], [2.578, 4.434, 22.767], [3.379, 9.736, 23.353], [8.935, 3.862, 21.05], [7.225, 5.876, 17.763], [10.459, 2.629, 21.725], [4.839, 9.483, 16.426], [5.997, 8.166, 22.449], [6.846, 6.006, 23.145], [3.784, 4.338, 21.122], [6.312, 4.404, 21.241], [10.169, 9.405, 16.994], [8.712, 9.539, 22.758], [1.123, 8.376, 21.995], [10.434, 7.861, 18.441], [2.778, 5.449, 18.246], [8.189, 9.765, 16.894], [2.21, 0.956, 19.097], [7.973, 7.64, 22.319], [8.663, 9.83, 14.79], [9.12, 2.688, 23.277], [8.149, 0.636, 18.541], [1.447, 2.764, 23.33], [1.548, 6.19, 23.209], [1.102, 0.772, 21.789], [9.96, 5.622, 19.144], [6.607, 7.514, 18.702], [8.315, 3.365, 18.016], [4.847, 3.988, 16.856], [10.209, 9.868, 21.196], [3.851, 7.808, 21.246], [5.915, 9.37, 19.862], [4.412, 4.186, 18.74], [6.135, 0.075, 23.535], [9.001, 5.125, 17.096], [1.212, 1.124, 17.445], [0.41, 2.481, 19.639], [6.204, 0.406, 16.925], [3.235, 7.296, 19.033], [6.041, 0.677, 19.021], [0.702, 9.958, 19.494], [7.884, 4.332, 22.643], [6.755, 8.416, 16.499], [6.415, 0.957, 21.231], [1.437, 6.856, 19.804], [9.544, 7.947, 20.746], [6.645, 2.771, 23.126], [9.276, 6.064, 22.655], [3.801, 0.959, 21.282], [4.003, 6.046, 23.167], [1.537, 9.629, 16.11], [2.677, 1.154, 22.928], [2.776, 2.956, 18.868], [6.673, 2.671, 15.577], [2.5, 2.689, 15.662], [9.916, 7.542, 14.005], [8.814, 4.348, 13.485], [1.634, 5.172, 12.421], [7.884, 4.432, 19.654], [9.026, 1.401, 16.118], [4.976, 6.129, 19.473], [8.411, 8.413, 18.467], [5.756, 6.086, 15.356], [1.232, 1.024, 13.03], [0.299, 3.806, 17.283], [5.599, 5.598, 9.574], [4.732, 8.552, 14.566]]}, "structure_after_r2SCAN": {"cell_angstrom": [10.5, 10.5, 29.0], "elements": "O O O Si O O O Si Si Si O O O O Si O O O O O O O O O O Si Si O O O Si Si O Si O O Si O O O Si Si Si O Si O O Si O O O O O O O O Si O Si O O Si Si O Si O Si Si O Si O O O Hf O O Hf O O Hf O O O Hf O O Hf Hf Hf O O Hf Hf O O O Hf Hf O O O O O O O Hf O Hf Hf Hf O O O O O O O Hf O O Hf O O Hf O Hf O O O Hf Hf O Hf O O O O O O O O Hf Hf O Ba Ba Ba Li O Li O O O Ba Li O Li O", "tags": "10011101101011011000001010011010111000100000101001110010001011000011011122122111111212222111221121222212211112121222111122112111111121211222212111111111111111", "positions_angstrom": [[7.208, 0.191, 12.209], [8.244, 7.063, 5.465], [1.873, 1.411, 7.284], [1.765, 3.599, 11.824], [3.578, 7.016, 12.655], [2.685, 6.234, 10.32], [1.326, 9.439, 7.553], [7.752, 6.296, 11.375], [9.859, 2.662, 9.935], [7.905, 9.722, 8.76], [7.216, 2.96, 12.267], [9.821, 8.393, 6.743], [8.998, 5.702, 12.1], [2.064, 2.674, 13.049], [4.308, 3.884, 6.673], [0.486, 10.377, 11.685], [5.389, 3.697, 10.57], [9.495, 9.501, 9.09], [7.973, 9.884, 5.549], [5.726, 4.216, 5.95], [7.394, 2.097, 5.817], [3.8, 10.243, 7.778], [9.059, 1.664, 13.32], [7.485, 3.846, 7.866], [7.499, 5.972, 9.711], [7.238, 3.66, 6.253], [0.405, 1.994, 7.033], [0.516, 2.945, 10.996], [6.366, 5.575, 11.93], [1.698, 5.361, 8.02], [4.06, 8.576, 12.979], [2.68, 9.256, 8.401], [2.866, 3.736, 10.629], [1.662, 9.392, 11.458], [8.755, 1.667, 10.597], [7.784, 0.582, 7.879], [1.443, 4.853, 6.489], [3.001, 4.612, 5.979], [5.075, 3.866, 13.447], [8.394, 4.509, 5.475], [8.338, 4.94, 8.724], [3.43, 1.327, 7.674], [1.965, 6.646, 8.959], [0.536, 7.417, 9.016], [6.759, 9.287, 11.5], [4.382, 4.26, 8.277], [9.257, 4.144, 9.731], [0.031, 8.687, 8.146], [7.431, 8.528, 7.722], [2.373, 9.532, 9.964], [2.92, 9.625, 12.511], [5.285, 8.88, 11.923], [0.649, 3.451, 6.396], [0.347, 5.81, 5.686], [6.849, 9.687, 9.938], [4.195, 2.248, 6.586], [9.213, 5.822, 6.001], [9.158, 5.789, 7.628], [5.918, 3.982, 12.133], [9.852, 1.128, 6.153], [1.592, 8.139, 14.604], [9.494, 0.59, 14.503], [8.248, 0.815, 6.325], [3.086, 7.684, 8.34], [8.273, 8.459, 6.306], [10.147, 2.132, 8.429], [2.241, 6.548, 11.862], [4.07, 3.377, 9.674], [3.798, 1.894, 9.146], [8.062, 1.56, 12.046], [1.218, 7.795, 11.731], [7.664, 7.922, 11.66], [9.048, 0.938, 20.973], [5.124, 9.774, 21.673], [3.252, 0.041, 15.565], [3.85, 2.632, 22.871], [5.323, 6.095, 21.361], [7.091, 6.797, 20.308], [10.12, 6.618, 16.568], [1.063, 4.338, 18.747], [8.277, 4.741, 15.005], [1.971, 8.314, 17.538], [0.577, 0.447, 14.526], [2.744, 7.657, 22.617], [3.959, 0.113, 18.188], [0.956, 4.308, 21.178], [5.217, 2.562, 21.331], [7.678, 0.895, 22.509], [0.286, 6.304, 21.161], [5.413, 2.457, 19.189], [4.591, 7.772, 17.412], [9.617, 1.868, 17.797], [2.504, 4.311, 22.48], [3.304, 9.612, 23.066], [8.865, 3.731, 20.766], [7.196, 5.794, 17.482], [10.385, 2.506, 21.438], [4.731, 9.493, 16.328], [5.923, 8.043, 22.162], [6.772, 5.882, 22.858], [3.71, 4.215, 20.835], [6.238, 4.28, 20.954], [10.108, 9.237, 16.648], [8.638, 9.416, 22.471], [1.049, 8.252, 21.708], [10.38, 7.787, 18.186], [2.717, 5.314, 17.969], [8.133, 9.687, 16.646], [2.15, 0.834, 18.831], [7.899, 7.516, 22.032], [8.572, 9.76, 14.517], [9.046, 2.565, 22.99], [8.114, 0.53, 18.315], [1.373, 2.641, 23.043], [1.474, 6.066, 22.922], [1.028, 0.649, 21.502], [9.863, 5.463, 18.913], [6.552, 7.42, 18.426], [8.241, 3.26, 17.742], [4.792, 3.902, 16.628], [10.135, 9.745, 20.909], [3.777, 7.685, 20.959], [5.868, 9.254, 19.554], [4.35, 4.074, 18.503], [6.061, -0.048, 23.248], [8.964, 5.015, 16.848], [1.158, 0.992, 17.192], [0.384, 2.348, 19.377], [6.172, 0.374, 16.682], [3.17, 7.164, 18.746], [6.048, 0.591, 18.779], [0.585, 9.837, 19.187], [7.81, 4.208, 22.356], [6.669, 8.377, 16.319], [6.341, 0.834, 20.944], [1.363, 6.698, 19.5], [9.483, 7.826, 20.45], [6.571, 2.647, 22.839], [9.202, 5.941, 22.368], [3.727, 0.836, 20.995], [3.929, 5.923, 22.88], [1.491, 9.541, 15.843], [2.603, 1.031, 22.641], [2.721, 2.82, 18.568], [6.658, 2.638, 15.4], [2.493, 2.657, 15.568], [9.858, 7.414, 13.997], [8.816, 4.28, 13.286], [1.555, 5.167, 12.365], [7.902, 4.489, 19.386], [8.987, 1.276, 15.908], [4.915, 6.012, 19.196], [8.375, 8.321, 18.192], [5.58, 6.087, 15.183], [1.283, 0.998, 12.887], [0.237, 3.681, 17.043], [5.547, 5.65, 9.791], [4.701, 8.576, 14.445]]}, "run_times": ["melt and quench of 2 cells with the learned potential PET-MAD, 64 runs (158 atoms): 1,966 to 4,964 s each on 4 vCPUs (AMD EPYC, Intel Xeon).", "r²SCAN relaxation, 126 runs (158 atoms): 101 to 1,729 s each on 16 vCPUs (AMD EPYC, Intel Xeon).", "HSE06 single point, 4 runs (158 atoms): 410 to 620 s each on 16 vCPUs (AMD EPYC)."]}